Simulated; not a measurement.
{"formula": "TaZn2Al", "space_group": "P4/mmm", "property": "relaxed structure and formation energy", "method": {"name": "r²SCAN", "program": "dft", "known_error": "On alloys and other crystals with few anions or none in our tests, it missed measured formation enthalpies by 0.05 eV per atom and volumes by 1.5% on average. Its competing phases and elements may have used any of our builds. Put on one zero, their energies agreed within 0.13 meV per atom in nine of ten, but about one magnetic run in fifty ended in another state."}, "notes": ["A learned potential took the relaxation's first steps, and DFT finished it. No distortion of lower symmetry was looked for, except any that an order of spins or orbitals brings, so the crystal may be unstable against one.", "The values with spin–orbit coupling rest on a further run, with no atom moved. All the others leave it out.", "The hull is built from a list of measured and predicted phases of these elements, in the same method. Most of those were relaxed by a learned potential and then loosely by DFT, which in a few left the potential's cell as it was.", "In our tests the cohesive energies of 22 transition metals missed by 0.4 eV per atom on average, and a compound carries its elements' errors in proportion.", "The states at the Fermi level are averaged over about 0.1 eV.", "The formation energy is relative to bcc Ta, hcp Zn and fcc Al.", "Our list of phases has no other structure of this formula, so none was compared."], "values": {"formation_energy_eV_per_atom": -0.212, "energy_above_hull_meV_per_atom": 43, "cohesive_energy_eV_per_atom": 3.83, "band_gap_eV": 0.0, "states_at_fermi_level_per_eV_per_atom": 0.2, "unenhanced_sommerfeld_coefficient_mJ_per_K2_per_mol_of_atoms": 0.47, "density_g_per_cm3": 9.43, "volume_Å3_per_atom": 14.9, "magnetic_order": "none", "formation_energy_with_spin_orbit_eV_per_atom": -0.208, "band_gap_with_spin_orbit_eV": 0.0, "states_at_fermi_level_with_spin_orbit_per_eV_per_atom": 0.2, "dimensions_of_bonding": 3, "is_polar": false, "nearest_neighbours_Å": {"Ta–Al": 2.75, "Zn–Zn": 2.75}, "neighbours": {"Ta": "4 Al at 2.75 Å and 8 Zn at 2.77 Å [cuboctahedron]", "Zn": "4 Zn at 2.75 Å, 4 Ta at 2.77 Å and 4 Al at 2.77 Å [cuboctahedron]", "Al": "4 Ta at 2.75 Å and 8 Zn at 2.77 Å [cuboctahedron]"}, "shortest_distances_of_other_pairs_Å": {"Ta–Ta": 3.89, "Al–Al": 3.89}, "lowest_mixture_of_other_formulas": [{"formula": "TaZnAl", "space_group": "Cmcm", "share_of_atoms": 0.75, "formation_energy_eV_per_atom": -0.339, "structure_is_from": "our own calculations"}, {"formula": "Zn", "share_of_atoms": 0.25}], "energy_above_that_mixture_meV_per_atom": 43}, "structure": {"cell": {"a": 3.889, "c": 3.941}, "sites": [["Ta", "1a", 0, 0, 0], ["Zn", "2e", 0, 0.5, 0.5], ["Al", "1c", 0.5, 0.5, 0]], "relaxed_in": "r²SCAN", "before_relaxation": {"source": "a calculated one, made by putting other elements into a structure from the Materials Project or the Crystallography Open Database and relaxing it with the learned potential PET-OMat", "space_group": "P4/mmm", "cell": {"a": 3.918, "c": 3.978}, "sites": [["Ta", "1a", 0, 0, 0], ["Zn", "2e", 0, 0.5, 0.5], ["Al", "1c", 0.5, 0.5, 0]]}}, "notes_on_the_results": {"notes": ["No lower state came from starting with parallel spins."]}, "run_times": {"relaxation_and_ground_state": ["The learned potential PET-MAD, first guess at the structure, which DFT may not use (4 atoms): 16 s on 4 vCPUs (AMD EPYC).", "r²SCAN single point, 4 runs (4 atoms): from 5 s (588 k-points, light settings) to 7 s (588 k-points, spin-polarised, light settings) on 4 vCPUs (AMD EPYC), summing to 24 s.", "r²SCAN relaxation (4 atoms, 588 k-points, 4 steps): 8 s on 4 vCPUs (AMD EPYC).", "r²SCAN relaxation (4 atoms, 3,528 k-points, 4 steps): 12 s on 16 vCPUs (AMD EPYC).", "r²SCAN single point with band energies (4 atoms, 686 k-points, bands at 326 k-points): 8 s on 4 vCPUs (AMD EPYC).", "r²SCAN single point with density of states (4 atoms, 2,662 k-points): 19 s on 4 vCPUs (AMD EPYC).", "r²SCAN+SOC single point with density of states (4 atoms, 2,662 k-points): 15 s on 16 vCPUs (AMD EPYC).", "Together these used 12 vCPU-minutes."]}}